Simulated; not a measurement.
{"formula": "Gd2ZnSb4", "space_group": "P-4m2", "property": "magnetic ground state among collinear orders", "method": {"name": "r²SCAN+rVV10", "program": "dft", "known_error": "On compounds whose moments are Gd's in our tests, it told rightly whether a magnet has a net moment or is an antiferromagnet in 74 of 88, and gave a net moment to 14 of the 68 antiferromagnets. Its competing phases and elements may have used any of our builds. Put on one zero, their energies agreed within 0.13 meV per atom in nine of ten, but about one magnetic run in fifty ended in another state."}, "notes": ["The moments are spins alone, and a site's is that within a sphere whose radius is about 0.4 of its atom's shortest bond.", "A label such as Sb2 counts that element's sites, in the structure's order.", "The values with spin–orbit coupling rest on a further run, with no atom moved and the spins started along c. All the others leave it out."], "caution": "Some of these results are doubtful; see the notes after them.", "structure": {"cell": {"a": 4.299, "c": 9.934}, "sites": [["Gd", "2g", 0, 0.5, 0.2507], ["Zn", "1a", 0, 0, 0], ["Sb", "1c", 0.5, 0.5, 0.5], ["Sb", "1d", 0, 0, 0.5], ["Sb", "2g", 0, 0.5, 0.8452]], "relaxed_in": "r²SCAN+rVV10", "starting_structure": "a calculated one, made by putting other elements into a structure from the Materials Project or the Crystallography Open Database and relaxing it with the learned potential PET-OMat"}, "values": {"magnetic_order": "antiferromagnetic", "kind_of_order_is_decided_in_this_method": true, "net_moment_μB_per_formula_unit": 0.0, "site_moments_μB": {"Gd": [7.1, -7.1], "Sb2": [0.03, -0.03, 0.0]}, "with_spin_orbit": {"sizes_of_spin_moments_μB": {"Gd": 7.08}}, "without_it_on_the_same_k_points": {"sizes_of_spin_moments_μB": {"Gd": 7.1}}, "list_of_orders": [{"order": "the ground state's order (spins opposed in half of the Gd–Gd pairs at 4.31 Å, half at 5.79 Å and half at 5.82 Å)", "energy_meV_per_magnetic_atom": -6.5}, {"order": "spins opposed in none of the Gd–Gd pairs at 4.31 Å, all at 5.79 Å and none at 5.82 Å", "energy_meV_per_magnetic_atom": -5.8}, {"order": "spins opposed in none of the Gd–Gd pairs at 4.31 Å, all at 5.79 Å and all at 5.82 Å", "energy_meV_per_magnetic_atom": -0.9}, {"order": "parallel spins", "energy_meV_per_magnetic_atom": 0}, {"order": "spins opposed in all of the Gd–Gd pairs at 4.31 Å, half at 5.79 Å and half at 5.82 Å", "energy_meV_per_magnetic_atom": 0.6}]}, "ground_state": {"method": "r²SCAN+rVV10", "program": "dft", "energy_above_hull_meV_per_atom": 0}, "notes_on_the_results": {"notes": ["By their coarse meshes of k-points, the list's energies can be several meV off.", "Spins are opposed in half of the Gd–Gd pairs at 4.30 Å and in half at 5.81 Å.", "This is the lowest state found from seven collinear starts. The list's distances and energies, per Gd, are from rougher runs with fewer k-points, on the structure relaxed from parallel spins. With the two compared states relaxed and with the full k-points, this state lies 6.7 meV per Gd below parallel spins. The list leaves out further states, from +2.7 up.", "r²SCAN+rVV10 can choose the wrong magnetic order in a metal."]}}